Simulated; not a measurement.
{"material": "amorphous SiO₂/largely crystalline HfO₂ with an oxide layer of 50% Al and 50% Ti, at 3.6×10¹⁴ cations/cm²", "family": "thinner and thicker dipole layers between amorphous silica and largely crystalline hafnia", "design": {"dopant": "Al", "codopant": "Ti", "share": 50, "cations": 4}, "added_cations_1e14_per_cm2": {"Al": 1.81, "Ti": 1.81}, "method": "Learned potentials made this structure. NEP89 quenched the two films, and PET-MAD relaxed them, and then, with every mass set to 25 u, melted the middle of the stack at 5000 K, held it at 3200 K for 4.5 ps, cooled it to 1400 K in 9 ps and then to 100 K, and relaxed it. r²SCAN at 500 eV (PAW, Γ point, dipole correction) then relaxed it for up to 12 steps, towards 0.12 eV/Å. Atoms tagged 0 stayed where the potentials put them, and those tagged 2 moved as one body. The undoped stacks' and crystalline oxides' values were calculated beforehand in the DFT code, with the same PAW files. A threshold shift is the vacuum step of a blank, which is the same stack with a layer of HfO₂, less this stack's. The blank's layer has as many cations as this one. What HSE06 adds to the blank is taken from a blank with eight. No cell was tested for whether bonds still join the silica to the hafnia.", "check_against_measurements": "At this dose the method failed its check. With La, Al and Y, mean shifts from the blank were 0.165 V off, where predicting no shift gives 0.166, though the three came out in the measured order. From the stack with no layer, which wasn't the check's zero, they were 0.05 V off. The measured values were interpolated or scaled from other doses, and the other elements and quantities are unchecked at this one. Measured with Al alone, in other stacks: +40 mV for each 10¹⁴/cm² (Suarez-Segovia et al., IEEE Electron Device Letters), and +0.12 V for 0.56 nm of its oxide (Zheng et al., IEEE Transactions on Electron Devices, 2022). Measured with Ti alone, in other stacks: about +0.25 V for 1 nm of its oxide (Maeng et al., Applied Physics Letters 96, 082905, 2010).", "limits": "There is no silicon channel, gate metal or fixed charge, and the layer was put at the interface by hand. The potentials have no explicit long-range electrostatics. PET-MAD's energies favour large dipoles more than r²SCAN's do, so it probably exaggerates differences between layers. The slab's free faces can set its gap. The melt's height is fixed by an assumed volume for each oxide, which the added thickness mostly repeats.", "note": "This is one small glass. Its step scatters from glass to glass by 0.6 to 1.2 V, depending on the layer, so only the mean of many is a prediction. A state's shares are as the DFT code divides it among the atoms, and another division would give other shares.", "zero_of_the_shifts": "The blank only adds HfO₂ to HfO₂, which should shift nothing, yet its vacuum step lies 0.21 ± 0.05 V from that of the stack with no layer, for an unknown cause. So the zero of these shifts is unsure by about that much, and those from the blank were mostly more negative than the measured ones.", "threshold_shift_of_all_cells_V": {"mean": 0.027, "standard_error": 0.071, "cells": 127, "mean_from_the_stack_with_no_layer": 0.244}, "r2SCAN": {"vacuum_step_hafnia_less_silica_eV": -0.693, "slab_gap_eV": 2.761, "highest_filled_state_shares": {"O": 0.94, "Si": 0.0, "Hf": 0.06, "Ti": 0.0, "Al": 0.0}, "lowest_empty_state_shares": {"O": 0.21, "Si": 0.02, "Hf": 0.0, "Ti": 0.77, "Al": 0.0}, "threshold_shift_V": -0.621, "largest_force_left_eV_per_angstrom": 0.058, "dopants": {"Al": {"effective_coordination_number": 3.69, "oxygen_bond_angstrom": 1.755, "share_of_its_oxygens_on_Si": 0.43, "share_of_its_oxygens_on_Hf": 0.43}, "Ti": {"effective_coordination_number": 4.27, "oxygen_bond_angstrom": 1.862, "share_of_its_oxygens_on_Si": 0.6, "share_of_its_oxygens_on_Hf": 0.5}}, "Si_O_Si_bridges": 40, "oxygens_on_one_Si": 16, "O_O_bonds": 0}, "structure_from_the_learned_potentials": {"cell_angstrom": [10.5, 10.5, 27.0], "elements": "O Si O Si O O O Si Si Si Si O O O O O O O Si O O O O O O O O Si Si O O O Si Si Si Si O O O O O Si O Si Si O O Si O O O Si Si Si O O Si O O O O O O O O O O Si Si O O Si O O O O Hf O Hf O Hf O O O O O O O Hf O O O O Hf O Hf Hf Hf Hf Hf O O O O O O O O Hf Hf O O O O O O O O Hf Hf O O Hf O Hf O O Hf O Hf O Hf O O Hf O Hf O Hf Hf O Hf O O O Ti O Al O O Ti Al O O O", "tags": "11100011011101111000110011011101001011001111000111100000000100000100000112211211111112122112122122112222121111211122211212222222211211212212112211111111111", "positions_angstrom": [[5.747, 4.027, 11.537], [3.224, 1.988, 12.087], [6.213, 2.83, 9.294], [8.991, 2.382, 6.252], [5.299, 9.043, 7.151], [9.316, 6.219, 5.166], [7.188, 9.417, 14.475], [9.475, 1.634, 11.264], [4.609, 7.704, 7.734], [1.488, 9.742, 16.21], [4.642, 1.062, 14.497], [1.835, 10.161, 10.006], [9.418, 9.768, 7.514], [0.134, 2.778, 10.892], [7.023, 5.351, 9.559], [1.312, 6.341, 14.239], [4.435, 4.987, 9.461], [3.86, 3.095, 8.04], [1.38, 1.75, 6.611], [6.755, 5.609, 5.159], [0.537, 3.401, 13.765], [4.707, 7.784, 9.406], [10.026, 8.776, 5.165], [5.055, 3.831, 5.9], [2.503, 3.437, 12.109], [8.404, 1.509, 10.048], [8.08, 2.36, 7.606], [5.116, 7.934, 10.989], [1.318, 3.871, 11.092], [0.675, 5.303, 11.709], [10.437, 7.407, 7.364], [4.45, 2.0, 13.163], [5.292, 5.45, 5.832], [2.692, 6.386, 6.183], [2.662, 0.852, 9.305], [8.342, 5.941, 8.792], [5.854, 6.706, 11.831], [9.519, 5.6, 9.845], [0.071, 2.704, 6.524], [8.96, 0.892, 5.548], [1.924, 4.249, 9.634], [9.543, 5.68, 11.46], [6.346, 6.562, 14.371], [0.608, 9.522, 10.816], [9.948, 10.167, 6.015], [8.339, 5.241, 7.351], [8.464, 3.611, 5.333], [7.321, 1.72, 8.871], [8.377, 6.696, 17.059], [8.78, 1.96, 12.654], [2.402, 0.657, 12.58], [4.161, 2.634, 6.517], [5.199, 0.071, 7.666], [8.218, 5.172, 5.732], [0.951, 0.298, 6.013], [2.693, 2.35, 5.846], [10.4, 7.28, 5.733], [2.547, 5.174, 7.276], [3.906, 0.121, 8.644], [10.323, 8.574, 9.78], [8.208, 7.57, 8.633], [5.4, 6.366, 7.199], [3.919, 6.022, 5.149], [6.625, 0.3, 8.374], [1.715, 1.569, 8.174], [3.34, 1.762, 10.476], [4.995, 1.237, 6.54], [9.597, 8.398, 8.364], [3.162, 4.442, 8.604], [3.12, 7.67, 7.077], [1.366, 6.71, 5.331], [5.849, 4.284, 9.944], [8.616, 9.517, 16.887], [1.746, 9.802, 21.847], [1.747, 6.304, 21.851], [10.001, 4.708, 15.673], [4.295, 8.108, 17.653], [1.744, 2.802, 21.847], [9.132, 3.156, 14.188], [2.871, 6.468, 17.867], [3.688, 1.214, 17.754], [2.76, 9.788, 17.277], [8.798, 2.205, 15.847], [6.112, 9.108, 11.53], [3.656, 1.369, 15.719], [4.151, 4.555, 19.838], [3.859, 8.214, 12.096], [9.401, 4.56, 19.836], [2.897, 8.053, 21.423], [0.825, 8.202, 16.444], [3.579, 7.582, 15.745], [9.404, 8.052, 19.838], [1.975, 9.435, 14.649], [2.893, 1.053, 21.42], [6.672, 1.055, 20.034], [6.715, 2.809, 16.458], [0.311, 9.802, 20.318], [5.562, 6.304, 20.322], [6.808, 9.992, 16.39], [9.534, 4.657, 17.61], [9.398, 1.059, 19.835], [1.426, 4.555, 20.033], [9.437, 9.806, 21.786], [9.435, 2.807, 21.787], [5.384, 6.299, 18.152], [9.439, 6.304, 21.793], [6.094, 1.208, 15.212], [10.181, 0.177, 11.395], [5.941, 8.446, 13.46], [3.758, 4.486, 17.661], [6.676, 4.556, 20.032], [7.433, 1.162, 17.496], [5.253, 2.64, 18.034], [1.241, 8.593, 12.059], [4.147, 1.054, 19.837], [6.998, 6.304, 21.85], [4.188, 9.805, 21.795], [2.677, 2.844, 17.981], [9.542, 1.008, 17.517], [8.143, 1.055, 21.419], [0.164, 6.243, 18.206], [4.188, 6.302, 21.791], [8.147, 8.053, 21.422], [1.431, 8.054, 20.031], [2.894, 4.552, 21.421], [6.995, 2.806, 21.848], [6.678, 8.053, 20.033], [5.558, 2.805, 20.321], [6.997, 9.803, 21.848], [9.708, 8.047, 17.744], [0.082, 9.845, 18.335], [5.559, 9.803, 20.322], [10.28, 2.832, 18.145], [5.25, 9.965, 18.05], [0.308, 2.805, 20.318], [0.556, 0.533, 16.185], [8.145, 4.555, 21.421], [1.422, 1.054, 20.031], [6.627, 5.085, 12.935], [0.31, 6.305, 20.322], [7.173, 3.914, 14.51], [6.564, 6.09, 16.445], [4.153, 8.06, 19.84], [4.185, 2.804, 21.79], [9.573, 7.086, 12.222], [2.131, 6.732, 16.184], [5.993, 8.11, 16.52], [1.059, 4.628, 14.828], [4.52, 9.98, 13.96], [5.216, 4.459, 16.248], [2.801, 9.495, 13.098], [0.725, 7.033, 12.773], [8.52, 4.75, 12.296], [7.583, 4.363, 17.354], [2.336, 4.826, 16.037]]}, "structure_after_r2SCAN": {"cell_angstrom": [10.5, 10.5, 27.0], "elements": "O Si O Si O O O Si Si Si Si O O O O O O O Si O O O O O O O O Si Si O O O Si Si Si Si O O O O O Si O Si Si O O Si O O O Si Si Si O O Si O O O O O O O O O O Si Si O O Si O O O O Hf O Hf O Hf O O O O O O O Hf O O O O Hf O Hf Hf Hf Hf Hf O O O O O O O O Hf Hf O O O O O O O O Hf Hf O O Hf O Hf O O Hf O Hf O Hf O O Hf O Hf O Hf Hf O Hf O O O Ti O Al O O Ti Al O O O", "tags": "11100011011101111000110011011101001011001111000111100000000100000100000112211211111112122112122122112222121111211122211212222222211211212212112211111111111", "positions_angstrom": [[5.724, 4.053, 11.497], [3.22, 2.102, 11.985], [6.19, 2.842, 9.255], [8.991, 2.382, 6.252], [5.299, 9.043, 7.151], [9.316, 6.219, 5.166], [7.198, 9.65, 14.302], [9.457, 1.695, 11.224], [4.609, 7.704, 7.734], [1.331, 9.983, 16.056], [4.594, 1.22, 14.345], [1.856, 10.196, 9.994], [9.418, 9.768, 7.514], [0.101, 2.851, 10.854], [7.034, 5.347, 9.557], [1.219, 6.482, 14.138], [4.436, 5.006, 9.43], [3.86, 3.095, 8.04], [1.38, 1.75, 6.611], [6.755, 5.609, 5.159], [0.479, 3.534, 13.634], [4.648, 7.813, 9.379], [10.026, 8.776, 5.165], [5.055, 3.831, 5.9], [2.496, 3.541, 12.048], [8.388, 1.549, 10.023], [8.08, 2.36, 7.606], [5.055, 8.012, 10.949], [1.28, 3.946, 11.062], [0.668, 5.403, 11.648], [10.437, 7.407, 7.364], [4.479, 2.123, 12.997], [5.292, 5.45, 5.832], [2.692, 6.386, 6.183], [2.676, 0.879, 9.285], [8.342, 5.941, 8.792], [5.798, 6.763, 11.702], [9.548, 5.601, 9.791], [0.071, 2.704, 6.524], [8.96, 0.892, 5.548], [1.9, 4.291, 9.602], [9.535, 5.736, 11.398], [6.37, 6.73, 14.214], [0.599, 9.594, 10.771], [9.948, 10.167, 6.015], [8.339, 5.241, 7.351], [8.464, 3.611, 5.333], [7.302, 1.728, 8.858], [8.256, 6.923, 16.872], [8.738, 2.01, 12.599], [2.401, 0.782, 12.478], [4.161, 2.634, 6.517], [5.199, 0.071, 7.666], [8.218, 5.172, 5.732], [0.951, 0.298, 6.013], [2.693, 2.35, 5.846], [10.4, 7.28, 5.733], [2.547, 5.174, 7.276], [3.906, 0.121, 8.644], [10.341, 8.605, 9.757], [8.208, 7.57, 8.633], [5.4, 6.366, 7.199], [3.919, 6.022, 5.149], [6.625, 0.3, 8.374], [1.715, 1.569, 8.174], [3.337, 1.867, 10.387], [4.995, 1.237, 6.54], [9.597, 8.398, 8.364], [3.162, 4.442, 8.604], [3.12, 7.67, 7.077], [1.366, 6.71, 5.331], [5.84, 4.293, 9.912], [8.49, 9.752, 16.724], [1.614, 10.054, 21.618], [1.615, 6.556, 21.623], [9.878, 4.899, 15.472], [4.152, 8.349, 17.417], [1.612, 3.054, 21.619], [9.059, 3.314, 14.039], [2.754, 6.697, 17.713], [3.542, 1.44, 17.557], [2.62, 10.017, 17.104], [8.687, 2.404, 15.7], [6.062, 9.196, 11.44], [3.582, 1.583, 15.524], [4.019, 4.806, 19.609], [3.803, 8.302, 12.032], [9.268, 4.812, 19.608], [2.765, 8.305, 21.194], [0.669, 8.441, 16.226], [3.373, 7.781, 15.559], [9.272, 8.304, 19.61], [1.878, 9.693, 14.517], [2.761, 1.305, 21.191], [6.54, 1.307, 19.806], [6.598, 3.036, 16.28], [0.179, 10.054, 20.089], [5.43, 6.556, 20.093], [6.7, 10.223, 16.215], [9.403, 4.895, 17.41], [9.265, 1.311, 19.606], [1.294, 4.806, 19.804], [9.305, 10.058, 21.557], [9.303, 3.059, 21.559], [5.273, 6.577, 17.933], [9.307, 6.556, 21.565], [6.037, 1.398, 15.044], [10.175, 0.249, 11.336], [5.949, 8.617, 13.396], [3.646, 4.693, 17.464], [6.544, 4.808, 19.803], [7.301, 1.394, 17.336], [5.106, 2.9, 17.823], [1.207, 8.685, 12.012], [4.015, 1.306, 19.609], [6.866, 6.556, 21.622], [4.056, 10.057, 21.567], [2.545, 3.063, 17.779], [9.407, 1.249, 17.336], [8.01, 1.307, 21.191], [0.068, 6.481, 17.958], [4.056, 6.554, 21.562], [8.015, 8.305, 21.193], [1.299, 8.306, 19.803], [2.761, 4.804, 21.193], [6.863, 3.058, 21.62], [6.546, 8.305, 19.805], [5.426, 3.057, 20.093], [6.865, 10.055, 21.62], [9.58, 8.282, 17.537], [-0.003, 10.074, 18.1], [5.427, 10.055, 20.094], [10.162, 3.08, 17.936], [5.135, 10.185, 17.828], [0.176, 3.056, 20.09], [0.423, 0.788, 15.982], [8.013, 4.807, 21.192], [1.29, 1.305, 19.802], [6.591, 5.217, 12.812], [0.178, 6.557, 20.093], [7.08, 4.053, 14.377], [6.449, 6.312, 16.266], [4.021, 8.312, 19.612], [4.053, 3.056, 21.561], [9.516, 7.164, 12.115], [1.946, 6.919, 16.077], [5.805, 8.35, 16.195], [0.968, 4.772, 14.698], [4.484, 10.122, 13.876], [5.097, 4.705, 16.033], [2.768, 9.615, 13.021], [0.662, 7.151, 12.678], [8.504, 4.815, 12.224], [7.457, 4.59, 17.169], [2.217, 5.008, 15.913]]}, "run_times": ["melt and quench of 2 cells with the learned potential PET-MAD, 64 runs (155 atoms): 1,878 to 4,129 s each on 4 vCPUs (AMD EPYC, Intel Xeon).", "r²SCAN relaxation, 128 runs (155 atoms): 105 to 705 s each on 16 vCPUs (AMD EPYC, Intel Xeon).", "HSE06 single point, 4 runs (155 atoms): 358 to 824 s each on 16 vCPUs (AMD EPYC, Intel Xeon)."]}